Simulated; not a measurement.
{"formula": "KEuGeS4", "space_group": "P2_1", "property": "the optical frequencies, with the atoms that move in each", "method": {"name": "lattice dynamics at Γ, starting from the crystal as relaxed in PBE0", "program": "our DFT code", "as_run": ["Our DFT code calculated the vibrations at Γ by perturbation theory in PBE0, for the relaxed crystal, in its magnetic order. The force constants come from a coarser k-mesh than usual, on which soft polar vibrations come out too soft."], "in_general": "The harmonic frequencies at the zone centre of the primitive cell are calculated in the ground state's own method and magnetic order, for a metal or an insulator. They leave out the longitudinal shift, anharmonicity and the rest of the zone, so they can't show that a crystal is stable. Against 15 or more crystals' measurements, r²SCAN's and HSE06's highest frequency was typically 2 or 3% off, more if soft. Our DFT code gives the force constants, or VASP the forces on displaced atoms, from which our own scripts take them. The scripts impose the crystal's symmetry and the acoustic sum rule, and find the modes."}, "notes": ["Our DFT code calculated the vibrations at Γ by perturbation theory in PBE0, for the relaxed crystal, in its magnetic order. The force constants come from a coarser k-mesh than usual, on which soft polar vibrations come out too soft."], "caution": "Some of these results are doubtful; see the notes after them.", "values": {"lowest_optical_vibration_at_Γ_in_cm⁻¹": null, "highest_vibration_at_Γ_without_the_longitudinal_shift_in_cm⁻¹": null}, "structure": {"cell": {"a": 6.623, "b": 6.744, "c": 8.712, "beta": 106.93}, "sites": [["K", "2a", 0.2337, 0, 0.4346], ["Eu", "2a", 0.2682, 0.9749, 0.9457], ["Ge", "2a", 0.274, 0.5173, 0.1742], ["S", "2a", 0.0687, 0.5818, 0.9297], ["S", "2a", 0.074, 0.5226, 0.334], ["S", "2a", 0.4806, 0.2506, 0.7799], ["S", "2a", 0.471, 0.2477, 0.1993]], "relaxed_in": "PBE0", "starting_structure": "a measured one from the Crystallography Open Database"}, "notes_on_the_results": {"notes": ["This tool's values are printed only as calculated, and are too unsure to count as results. It has a soft vibration that may be polar, which may need a finer k-mesh than is used for a cell of this size.", "Optical vibrations at Γ in cm⁻¹, each with the element that has the largest share of its kinetic energy: 55 (88% K), 60 (90% K), 68 (71% K), 70 (76% K), 77 (56% Eu), 78 (40% Eu), 79 (37% Eu), 92 (54% S), 97 (43% S), 98 (47% K), 109 (43% K), 109 (87% K), 117 (50% S), 121 (65% S), 124 (35% S), 134 (58% S), 140 (47% Eu), 144 (94% S), 146 (58% S), 159 (85% S), 172 (98% S), 185 (85% S), 193 (88% S), 199 (92% S), 205 (86% S), 226 (94% S), 231 (83% S), 237 (86% S), 242 (83% S), 250 (90% S), 261 (93% S), 379 (94% S), 383 (90% S), 387 (74% S), 388 (78% S), 406 (67% S), 410 (66% S), 422 (65% S), 424 (64% S).", "Each element's frequency in cm⁻¹, if one of its atoms moved in every primitive cell, all in step, with the other atoms held, as a root mean square over sites and directions: K 82, Eu 112, Ge 259 and S 253. The root mean square of all the frequencies at Γ, with the three acoustic ones as zero, is 221 cm⁻¹."]}, "run_times": {"this_calculation": ["Our DFT code, PBE0 DFPT Γ-point phonons with their ground state (14 atoms, 12 k-points, spin-polarised): 2.0 h on 32 vCPUs (Intel Xeon)."]}}